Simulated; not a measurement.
{"material": "amorphous SiO₂/largely crystalline HfO₂ with an oxide layer of 75% Pm and 25% Ce", "family": "dipole layers between amorphous silica and largely crystalline hafnia", "design": {"dopant": "Ce", "codopant": "Pm", "share": 75}, "added_cations_1e14_per_cm2": {"Ce": 1.81, "Pm": 5.44}, "method": "Learned potentials made this structure. NEP89 quenched the two films, and PET-MAD relaxed them, and then, with every mass set to 25 u, melted the middle of the stack at 5000 K, held it at 3200 K for 4.5 ps, cooled it to 1400 K in 9 ps and then to 100 K, and relaxed it. r²SCAN in our DFT code at 500 eV (PAW, Γ point, dipole correction) then relaxed it for up to 12 steps, towards 0.12 eV/Å. Atoms tagged 0 stayed where the potentials put them, and those tagged 2 moved as one body. The undoped stacks' and crystalline oxides' values were calculated beforehand in our DFT code, with the same PAW files. A threshold shift is the vacuum step of a blank, which is the same stack with a layer of HfO₂, less this stack's. The learned potential is poor for open 4f shells, so it melted La in place of Pm, and only the DFT relaxation tells the two apart. There Pm is trivalent, with its 4f electrons held in the core, so their levels are left out of the gap.", "check_against_measurements": "This method missed its check: for six elements, differences between mean shifts were 0.32 V off, where 0.25 was allowed and predicting no change gives 0.44. That supports a large change's direction, and not its size. The other quantities are unchecked. No measured shift was compared for Ce. No measured shift was compared for Pm.", "limits": "There is no silicon channel, gate metal or fixed charge, and the layer was put at the interface by hand. The potentials have no explicit long-range electrostatics. PET-MAD's energies favour large dipoles more than r²SCAN's do, so it probably exaggerates differences between layers. The slab's free faces can set its gap. The melt's height is fixed by an assumed volume for each oxide, which the added thickness mostly repeats.", "note": "This is one small glass. Its step scatters from glass to glass by 0.6 to 1.2 V, depending on the layer, so only the mean of many is a prediction. A state's shares are as our DFT code divides it among the atoms, and another division would give other shares.", "caution": "Some of these results are doubtful; see the notes after them.", "zero_of_the_shifts": "The blank only adds HfO₂ to HfO₂, which should shift nothing, yet its vacuum step lies 0.26 ± 0.05 V from that of the stack with no layer, for an unknown cause. So the zero of these shifts is unsure by about that much, and those from the blank were mostly more negative than the measured ones.", "threshold_shift_of_all_cells_V": {"mean": -0.546, "standard_error": 0.064, "cells": 127, "mean_from_the_stack_with_no_layer": -0.279}, "r2SCAN": {"vacuum_step_hafnia_less_silica_eV": -1.325, "slab_gap_eV": 1.184, "highest_filled_state_shares": {"O": 0.95, "Si": 0.0, "Hf": 0.03, "Pm": 0.01, "Ce": 0.01}, "lowest_empty_state_shares": {"O": 0.04, "Si": 0.0, "Hf": 0.0, "Pm": 0.0, "Ce": 0.96}, "threshold_shift_V": -0.598, "largest_force_left_eV_per_angstrom": 0.116, "dopants": {"Ce": {"effective_coordination_number": 4.66, "oxygen_bond_angstrom": 2.221, "share_of_its_oxygens_on_Si": 0.36, "share_of_its_oxygens_on_Hf": 0.73}, "Pm": {"effective_coordination_number": 5.63, "oxygen_bond_angstrom": 2.384, "share_of_its_oxygens_on_Si": 0.44, "share_of_its_oxygens_on_Hf": 0.59}}, "Si_O_Si_bridges": 41, "oxygens_on_one_Si": 14, "O_O_bonds": 0}, "structure_from_the_learned_potentials": {"cell_angstrom": [10.5, 10.5, 29.0], "elements": "O O O O O Si O Si O O O O Si O Si O Si O Si O O O O Si O Si Si Si O Si O O O Si O Si Si O Si Si O O Si O O Si O Si O O O O O O O Si Si O O O O Si O O O O O O Si O O Si O O O O Hf O Hf Hf Hf Hf O O O O O O O Hf O O O O O O Hf O Hf Hf O O O O O O Hf O O O O Hf O Hf O O O Hf O Hf O O O O Hf O O O O O Hf Hf Hf O O Hf Hf O O Hf O Hf Hf Hf O Pm Ce Pm O O O O O O O Pm O Pm O O Ce O Pm Pm O", "tags": "111010001010100110011111111010010001111111010010001100111010000001000010112111222221212221211121221211112122112121212222221122122212111112112112111111111111111111111", "positions_angstrom": [[4.278, 1.944, 10.009], [2.517, 7.727, 9.697], [5.997, 0.772, 12.326], [7.817, 4.798, 7.792], [3.271, 6.452, 11.836], [1.522, 1.25, 6.042], [5.402, 3.393, 7.535], [4.64, 0.647, 6.173], [7.888, 10.387, 10.802], [2.52, 8.545, 5.222], [4.073, 4.514, 9.624], [1.077, 5.396, 6.522], [4.395, 0.533, 9.23], [9.558, 6.74, 7.753], [8.636, 4.002, 6.636], [9.48, 0.943, 9.071], [2.089, 7.344, 11.234], [3.071, 0.876, 5.927], [10.462, 2.067, 8.395], [5.92, 6.485, 13.13], [1.911, 8.685, 12.158], [9.579, 5.067, 9.787], [6.233, 8.636, 11.918], [8.458, 4.657, 13.652], [9.636, 3.626, 13.897], [0.532, 9.372, 12.65], [6.392, 10.125, 11.282], [1.106, 8.886, 5.939], [8.77, 5.519, 12.26], [4.436, 5.568, 5.54], [0.708, 10.421, 5.479], [0.765, 2.674, 9.706], [4.964, 9.688, 5.539], [10.241, 6.297, 6.334], [1.336, 2.779, 5.436], [5.946, 8.064, 13.443], [4.681, 3.356, 10.726], [10.379, 10.016, 11.306], [1.878, 1.382, 13.773], [9.318, 0.567, 10.656], [7.563, 6.725, 9.518], [0.561, 6.738, 11.218], [2.011, 4.146, 6.068], [9.57, 1.944, 11.494], [1.316, 8.785, 7.565], [4.153, 4.334, 8.02], [1.604, 2.007, 12.306], [5.995, 3.208, 6.011], [0.04, 7.7, 5.556], [4.352, 5.691, 7.161], [6.182, 3.882, 10.851], [10.249, 7.817, 16.6], [7.597, 3.036, 5.905], [9.241, 5.176, 5.667], [2.985, 10.241, 9.108], [0.506, 2.714, 11.324], [10.093, 5.445, 11.271], [9.753, 3.099, 7.377], [7.142, 8.627, 14.376], [5.626, 4.54, 5.146], [3.855, 8.33, 7.46], [4.02, 8.399, 5.831], [4.667, 7.1, 5.094], [5.421, 1.825, 5.407], [1.115, 1.322, 7.586], [5.398, 10.059, 10.027], [2.792, 3.655, 7.421], [5.012, 0.698, 7.757], [2.661, 8.774, 8.483], [3.067, 4.83, 5.026], [4.101, 3.44, 12.256], [8.626, 5.834, 8.722], [7.593, 0.272, 17.98], [5.852, 0.304, 20.251], [2.217, 2.08, 23.972], [7.337, 5.797, 18.179], [5.565, 7.296, 17.828], [6.788, 8.113, 19.275], [7.466, 8.477, 23.545], [2.215, 5.891, 22.45], [0.466, 8.478, 23.548], [0.467, 3.227, 23.547], [7.467, 7.004, 22.157], [9.149, 0.79, 20.301], [0.466, 9.729, 21.963], [9.504, 3.311, 19.6], [0.467, 1.756, 22.158], [5.717, 7.332, 23.971], [0.467, 4.479, 21.965], [8.978, 7.829, 15.017], [9.214, 9.771, 23.919], [5.657, 5.267, 20.363], [4.221, 5.714, 18.265], [2.424, 8.771, 15.993], [9.215, 2.08, 23.971], [5.309, 9.16, 16.852], [3.967, 8.477, 23.549], [7.465, 1.754, 22.157], [7.48, 4.637, 19.86], [5.716, 5.891, 22.449], [1.728, 3.19, 19.959], [2.162, 0.466, 20.258], [6.944, 3.139, 18.725], [8.612, 3.06, 16.596], [2.216, 7.33, 23.974], [9.394, 8.791, 19.239], [5.715, 0.642, 22.447], [9.216, 7.33, 23.973], [4.163, 2.824, 18.592], [2.21, 5.743, 20.223], [3.964, 4.477, 21.966], [0.576, 1.585, 19.895], [7.466, 9.728, 21.962], [8.968, 7.21, 18.244], [3.964, 9.727, 21.964], [7.004, 3.935, 13.937], [2.214, 9.772, 23.922], [2.215, 0.642, 22.448], [0.466, 7.005, 22.158], [9.216, 0.642, 22.446], [5.716, 2.081, 23.972], [5.715, 4.523, 23.924], [1.946, 4.04, 17.428], [3.868, 8.274, 18.732], [7.466, 3.226, 23.548], [3.966, 1.755, 22.159], [9.153, 5.86, 20.283], [3.966, 7.004, 22.161], [7.464, 4.478, 21.964], [2.213, 4.522, 23.925], [8.552, 2.059, 18.235], [9.216, 5.891, 22.449], [7.698, 9.752, 19.852], [0.074, 1.355, 17.989], [0.015, 5.798, 18.088], [3.964, 9.884, 15.475], [3.808, 4.454, 19.729], [9.216, 4.52, 23.921], [5.293, 6.34, 16.034], [7.12, 9.939, 16.176], [5.716, 9.772, 23.921], [0.46, 4.789, 19.783], [3.221, 2.678, 16.857], [3.966, 3.226, 23.549], [5.821, 0.71, 15.298], [0.596, 10.192, 16.394], [4.041, 10.24, 19.3], [3.771, 5.743, 14.042], [8.588, 5.794, 14.903], [10.086, 8.355, 13.464], [3.147, 0.647, 17.036], [9.008, 9.975, 15.531], [0.937, 0.016, 13.796], [3.416, 0.881, 14.028], [1.891, 5.783, 15.244], [5.851, 6.209, 10.77], [4.466, 3.453, 15.459], [0.16, 4.146, 15.81], [1.545, 2.185, 15.163], [4.531, 8.528, 14.057], [5.433, 2.248, 13.667], [0.567, 4.257, 11.754], [2.17, 6.722, 17.287], [6.564, 4.409, 16.375], [7.673, 7.953, 16.791]]}, "structure_after_r2SCAN": {"cell_angstrom": [10.5, 10.5, 29.0], "elements": "O O O O O Si O Si O O O O Si O Si O Si O Si O O O O Si O Si Si Si O Si O O O Si O Si Si O Si Si O O Si O O Si O Si O O O O O O O Si Si O O O O Si O O O O O O Si O O Si O O O O Hf O Hf Hf Hf Hf O O O O O O O Hf O O O O O O Hf O Hf Hf O O O O O O Hf O O O O Hf O Hf O O O Hf O Hf O O O O Hf O O O O O Hf Hf Hf O O Hf Hf O O Hf O Hf Hf Hf O Pm Ce Pm O O O O O O O Pm O Pm O O Ce O Pm Pm O", "tags": "111010001010100110011111111010010001111111010010001100111010000001000010112111222221212221211121221211112122112121212222221122122212111112112112111111111111111111111", "positions_angstrom": [[4.271, 1.929, 10.036], [2.575, 7.687, 9.666], [6.06, 0.643, 12.275], [7.817, 4.798, 7.792], [3.358, 6.394, 11.798], [1.522, 1.25, 6.042], [5.402, 3.393, 7.535], [4.64, 0.647, 6.173], [7.954, 10.28, 10.759], [2.52, 8.545, 5.222], [4.097, 4.518, 9.628], [1.077, 5.396, 6.522], [4.397, 0.526, 9.226], [9.558, 6.74, 7.753], [8.636, 4.002, 6.636], [9.491, 0.923, 9.04], [2.181, 7.302, 11.206], [3.071, 0.876, 5.927], [10.462, 2.067, 8.395], [5.951, 6.365, 12.982], [2.024, 8.673, 12.092], [9.603, 5.078, 9.77], [6.258, 8.505, 11.762], [8.541, 4.626, 13.6], [9.695, 3.559, 13.764], [0.628, 9.337, 12.551], [6.445, 10.022, 11.196], [1.106, 8.886, 5.939], [8.837, 5.544, 12.246], [4.436, 5.568, 5.54], [0.708, 10.421, 5.479], [0.76, 2.7, 9.669], [4.964, 9.688, 5.539], [10.241, 6.297, 6.334], [1.336, 2.779, 5.436], [5.975, 7.942, 13.292], [4.673, 3.348, 10.727], [10.456, 9.961, 11.217], [1.95, 1.387, 13.615], [9.363, 0.504, 10.608], [7.546, 6.696, 9.521], [0.643, 6.723, 11.2], [2.011, 4.146, 6.068], [9.599, 1.879, 11.464], [1.316, 8.785, 7.565], [4.153, 4.334, 8.02], [1.674, 1.997, 12.157], [5.995, 3.208, 6.011], [0.04, 7.7, 5.556], [4.352, 5.691, 7.161], [6.182, 3.844, 10.874], [10.324, 7.882, 16.513], [7.597, 3.036, 5.905], [9.241, 5.176, 5.667], [2.984, 10.235, 9.124], [0.504, 2.705, 11.276], [10.147, 5.454, 11.239], [9.753, 3.099, 7.377], [7.199, 8.488, 14.202], [5.626, 4.54, 5.146], [3.855, 8.33, 7.46], [4.02, 8.399, 5.831], [4.667, 7.1, 5.094], [5.421, 1.825, 5.407], [1.115, 1.322, 7.586], [5.437, 10.047, 9.958], [2.792, 3.655, 7.421], [5.012, 0.698, 7.757], [2.661, 8.774, 8.483], [3.067, 4.83, 5.026], [4.104, 3.464, 12.27], [8.626, 5.834, 8.722], [7.506, 0.247, 17.744], [5.752, 0.393, 20.026], [2.154, 2.007, 23.678], [7.238, 5.855, 18.004], [5.432, 7.189, 17.555], [6.083, 8.432, 19.096], [7.404, 8.405, 23.251], [2.152, 5.818, 22.156], [0.404, 8.406, 23.254], [0.404, 3.154, 23.253], [7.404, 6.932, 21.863], [9.084, 0.67, 20.005], [0.403, 9.656, 21.669], [9.493, 3.162, 19.334], [0.404, 1.683, 21.863], [5.655, 7.26, 23.677], [0.404, 4.406, 21.67], [9.04, 7.81, 14.889], [9.152, 9.699, 23.624], [5.601, 5.212, 20.058], [4.107, 5.646, 17.942], [2.374, 8.724, 15.708], [9.153, 2.007, 23.677], [5.275, 9.052, 16.565], [3.904, 8.404, 23.254], [7.403, 1.682, 21.863], [7.429, 4.554, 19.594], [5.653, 5.818, 22.155], [1.712, 3.022, 19.783], [2.139, 0.306, 19.953], [6.942, 3.133, 18.352], [8.71, 3.099, 16.389], [2.153, 7.258, 23.679], [9.03, 8.48, 19.252], [5.653, 0.569, 22.152], [9.154, 7.258, 23.678], [4.203, 2.792, 18.365], [2.136, 5.66, 19.934], [3.902, 4.404, 21.672], [0.559, 1.417, 19.624], [7.403, 9.655, 21.667], [9.001, 7.05, 18.009], [3.902, 9.654, 21.67], [7.072, 3.929, 13.894], [2.151, 9.7, 23.627], [2.153, 0.569, 22.154], [0.404, 6.932, 21.864], [9.154, 0.57, 22.152], [5.654, 2.009, 23.678], [5.653, 4.45, 23.629], [1.873, 3.871, 17.359], [3.556, 8.141, 18.257], [7.404, 3.154, 23.254], [3.904, 1.682, 21.864], [9.144, 5.709, 19.95], [3.903, 6.931, 21.867], [7.401, 4.405, 21.67], [2.151, 4.449, 23.63], [8.566, 1.992, 17.945], [9.154, 5.819, 22.154], [7.526, 9.729, 19.591], [0.041, 1.17, 17.712], [0.017, 5.648, 17.727], [3.934, 9.809, 15.254], [3.75, 4.398, 19.446], [9.153, 4.448, 23.626], [5.372, 6.252, 15.752], [7.11, 9.857, 15.976], [5.654, 9.7, 23.626], [0.477, 4.603, 19.449], [3.236, 2.612, 16.687], [3.904, 3.154, 23.254], [5.86, 0.678, 15.12], [0.634, 10.174, 16.086], [4.077, 9.92, 19.138], [3.896, 5.529, 13.924], [8.714, 5.736, 14.878], [10.211, 8.319, 13.398], [3.126, 0.592, 16.79], [9.007, 9.928, 15.355], [0.991, 0.027, 13.672], [3.478, 0.866, 13.834], [1.99, 5.634, 15.082], [5.837, 6.136, 10.719], [4.576, 3.407, 15.323], [0.244, 4.088, 15.641], [1.599, 2.208, 14.98], [4.576, 8.462, 13.87], [5.529, 2.196, 13.549], [0.597, 4.243, 11.704], [2.056, 6.729, 17.009], [6.643, 4.373, 16.198], [7.706, 7.933, 16.673]]}, "notes_on_the_results": {"known_limit": "Where our DFT code holds a lanthanide's 4f shell in the core, it uses pslibrary's PAW files with an added f projector. That projector was set by agreement with VASP, so a repeat in VASP isn't wholly independent. "}, "run_times": ["melt and quench of 2 cells with the learned potential PET-MAD, 64 runs (165 atoms): 2,588 to 6,067 s each on 4 vCPUs (AMD EPYC, Intel Xeon).", "r²SCAN relaxation in our DFT code, 128 runs (165 atoms): 529 to 2,604 s each on 16 vCPUs (AMD EPYC, Intel Xeon).", "HSE06 single point in our DFT code, 4 runs (165 atoms): 817 to 1,322 s each on 16 vCPUs (AMD EPYC, Intel Xeon)."]}